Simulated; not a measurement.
{"formula": "NiVO4", "space_group": "C2/m", "property": "lattice thermal conductivity", "of": {"temperature_K": 600}, "method": {"name": "the phonons' Boltzmann equation with three-phonon, four-phonon and isotope scattering but none by electrons or spins, and wave-like tunnelling between branches, on forces from r²SCAN+U", "program": "The DFT code, phono3py 4.13 and FourPhonon 1.3, with our own scripts for the force constants", "known_error": "In our test on six metals, against the lattice's part in published calculations that have the electrons' scattering, three came within 15% and three were about 2 to 4 times too high, and four carbides and nitrides that we checked for their high values were 4 to 9 times too high."}, "notes": ["The crystal is taken as perfectly ordered, and any mixing of its elements on one kind of site, as in a solid solution, would usually lower the conductivity, and greatly if their masses differ widely.", "The conductivity is a mean over directions, for the perfect lattice as it is at 0 K, whether or not that survives to this temperature.", "The force constants were fitted to the forces in 118 randomly displaced supercells, without the long-range forces of Born charges, which need a gap.", "The forces are those of the ferromagnetic state that was calculated, at 0 K. Heat that the spins carry is left out, and so is their scattering of phonons. That scattering would lower the lattice's part, above all where the spins are disordered.", "The strongest bonds set the cubic forces' share, which says little of a loosely held atom.", "The carriers' medians are weighted by the heat that each mode carries, and that of the free path needn't be the product of the other two. These medians follow whichever modes still carry the heat, so more scattering can raise them.", "The carriers' speed along a direction is only its part that way, and the figures that name no direction are of the mean.", "Branches are counted from the lowest at each wavevector.", "The phonons' mesh has 910 wavevectors, and a listed mode's share of the heat is that of all its equivalent wavevectors together. The modes nearest Γ also stand for the longer waves that the mesh misses, so their shares, and those of the lowest frequencies, depend on the mesh.", "Tunnelling between branches is in the conductivity, and is left out of the shares of the heat and of the medians.", "The grains' walls are taken to scatter every phonon. The values by axis within one grain have the bulk crystal's tunnelling.", "An element's sites are numbered in the order in which the structure lists them.", "The heat capacity and the diffusivity too are the vibrations' alone.", "The supercells' electrons are smeared by 0.2 eV, which weakens any anomaly that comes from the Fermi surface.", "Wavevectors q are in the reciprocal axes of the conventional cell.", "The remaining notes are on the crystal's structure and ground state.", "r²SCAN+U can choose the wrong magnetic order, or give one to a crystal that really has none."], "caution": "Some of these results are doubtful; see the notes after them.", "values": {"conductivity_W_per_m_K": 4.9, "conductivity_by_axis_W_per_m_K": {"a": 5.7, "b": 6.1, "c": 3.2}, "principal_conductivities_W_per_m_K": [2.9, 5.7, 6.1], "isotopically_pure_conductivity_W_per_m_K": 4.9, "conductivity_in_100_nm_grains_W_per_m_K": 3.7, "conductivity_by_axis_within_one_100_nm_grain_W_per_m_K": {"a": 4.1, "b": 4.8, "c": 2.3}, "frequency_below_which_heat_is_carried_in_100_nm_grains_cm-1": {"50%": 101, "90%": 335}, "percent_of_heat_by_the_lowest_three_branches_in_100_nm_grains": 63, "lattice_thermal_diffusivity_mm2_per_s": 1.5, "isochoric_heat_capacity_MJ_per_m3_K": 3.39, "heat_carriers": {"median_free_path_nm": 19, "median_speed_km_per_s": 3.6, "median_lifetime_ps": 4.8, "percent_of_heat_capacity_that_carries_half_the_heat": 0.62}, "heat_carriers_along_the_best_direction": {"median_speed_km_per_s": 3.2, "median_lifetime_ps": 3.5, "percent_of_heat_capacity_that_carries_half_the_heat": 0.49}, "heat_carriers_along_the_worst_direction": {"median_speed_km_per_s": 2.2, "median_lifetime_ps": 5.5, "percent_of_heat_capacity_that_carries_half_the_heat": 0.23}, "frequency_below_which_heat_is_carried_cm-1": {"50%": 78, "90%": 294}, "percent_of_heat_by_frequency_cm-1": {"0 to 50": 31, "50 to 100": 31, "100 to 150": 14, "150 to 200": 8, "200 to 250": 4, "250 to 300": 2, "300 to 350": 3, "350 to 400": 3, "over 400": 4}, "percent_of_heat_by_branch": {"1": 18, "2": 38, "3": 18, "4": 3, "5": 3, "6": 2, "7 to 36": 18}, "modes_that_carry_the_most_heat": [{"branch": 2, "at": "q = (1/5, 0, 0)", "equivalent_wavevectors": 2, "frequency_cm-1": 22, "speed_km_per_s": 3.7, "lifetime_ps": 170, "percent_of_heat": 5.7}, {"branch": 2, "at": "q = (0, 1/13, 0)", "equivalent_wavevectors": 2, "frequency_cm-1": 26, "speed_km_per_s": 3.9, "lifetime_ps": 78, "percent_of_heat": 3.6}, {"branch": 2, "at": "q = (1/5, 0, −1/7)", "equivalent_wavevectors": 2, "frequency_cm-1": 30, "speed_km_per_s": 3.6, "lifetime_ps": 82, "percent_of_heat": 3.2}, {"branch": 1, "at": "q = (0, 0, 1/7)", "equivalent_wavevectors": 2, "frequency_cm-1": 25, "speed_km_per_s": 3.2, "lifetime_ps": 83, "percent_of_heat": 2.7}, {"branch": 3, "at": "q = (1/5, 1/13, 0)", "equivalent_wavevectors": 4, "frequency_cm-1": 71, "speed_km_per_s": 7.6, "lifetime_ps": 6.5, "percent_of_heat": 1.9}, {"branch": 1, "at": "q = (0, 1/13, 0)", "equivalent_wavevectors": 2, "frequency_cm-1": 22, "speed_km_per_s": 3.2, "lifetime_ps": 56, "percent_of_heat": 1.8}, {"branch": 3, "at": "q = (1/5, 1/13, −1/7)", "equivalent_wavevectors": 4, "frequency_cm-1": 78, "speed_km_per_s": 7.4, "lifetime_ps": 6.2, "percent_of_heat": 1.7}, {"branch": 3, "at": "q = (1/5, 0, 0)", "equivalent_wavevectors": 2, "frequency_cm-1": 47, "speed_km_per_s": 7.6, "lifetime_ps": 11, "percent_of_heat": 1.6}], "heat_capacity_weighted_anharmonic_linewidth_percent_of_frequency": 4.6, "cubic_forces_at_classical_thermal_displacements_percent_of_harmonic": 21, "four_phonon_percent_of_heat_carrying_phonons_scattering": 14, "tunnelling_percent_of_conductivity": 14}, "structure": {"cell": {"a": 11.467, "b": 3.68, "c": 6.596, "beta": 106.65}, "sites": [["Ni", "4i", 0.2058, 0, 0.3141], ["V", "4i", 0.1039, 0, 0.7407], ["O", "4i", 0.0503, 0, 0.3488], ["O", "4i", 0.1393, 0, 0.9963], ["O", "4i", 0.2596, 0, 0.6488], ["O", "4i", 0.3675, 0, 0.3072]], "relaxed_in": "r²SCAN+U (U = 2.4 eV on Ni and 1 eV on V)", "starting_structure": "a calculated one from the Alexandria database"}, "ground_state": {"method": "r²SCAN+U", "program": "dft", "energy_above_hull_meV_per_atom": 125, "magnetic_order": "ferromagnetic", "kind_of_order_is_decided_in_this_method": false}, "notes_on_the_results": {"notes": ["The direction of the lowest principal value lies 1° from the normal to a and b.", "In r²SCAN+U the crystal has no gap, or one of under 0.1 eV. Heat that electrons carry, which is most of a good metal's, is left out, and so is their scattering of phonons. In our test, InAs, InSb and black phosphorus, whose calculated gaps are under 0.1 eV, came within 13% of their measured conductivities. Cu, TiC and θ-TaN came within 15% of the lattice's part in published calculations that have that scattering, but W was 4 times as high. Al was about 2 to 3.5 times as high as published even without it. TiN, HfN, TaC and NbC, which were checked for their high values, were 4 to 9 times as high as published lattice parts.", "The conductivity would be 17% higher without four-phonon scattering, and 1% lower in the relaxation-time approximation.", "Our own correction for the longest sound waves, which phono3py's mesh samples poorly, gives 12% of the conductivity.", "Tunnelling isn't calculated again for the mean values without four-phonon scattering, with one isotope of each element and in grains, but is held at 0.68 W/(m K).", "By the fitted force constants, the lowest optical mode at Γ is 133 cm⁻¹, moving the atoms mostly along b, with 62% of its kinetic energy on V, 25% on O and 13% on Ni; and the lowest mode of the waves that double the cell, at q = (0, 0, 1/2), is 67 cm⁻¹, moving the atoms mostly along b, with 35% of its kinetic energy on V, 33% on O (12% on O1) and 32% on Ni.", "At 600 K its phonons are strongly damped. Heat then also shifts their frequencies, which is left out, and can change the value by a third or more.", "A separate calculation of its harmonic spectrum, by frozen waves, found no imaginary mode at its own wavevectors.", "The remaining notes are on the crystal's structure and ground state.", "The magnetic order is undecided, since the lowest states are too close to rank with confidence.", "The crystal comes out as a metal with its U, which suits insulators: a U favours moments, and an order of charges or orbitals that would open a gap can be missed."]}, "run_times": {"this_property": ["Drawing of randomly displaced supercells: 1 s on 4 vCPUs (AMD EPYC).", "r²SCAN+U single point, 57 runs (spin-polarised): from 68 s (36 atoms, 48 k-points) to 14 min (48 atoms, 36 k-points) on 4 vCPUs, summing to 4.2 h.", "r²SCAN+U single point, 11 runs (spin-polarised): from 4 s (36 atoms, 48 k-points) to 8 s (60 atoms, 72 k-points) on one H100 GPU, summing to 63 s.", "r²SCAN+U single point, 54 runs (spin-polarised): from 27 s (36 atoms, 48 k-points) to 4.2 min (60 atoms, 42 k-points) on 16 vCPUs, summing to 81 min.", "phono3py and FourPhonon, phonon Boltzmann transport with three-phonon scattering and randomly sampled four-phonon processes, after a fit of force constants to given forces (12 atoms, 910 three-phonon q-points): 6.5 min on 16 vCPUs (Intel Xeon).", "Together these used 40 vCPU-hours and 63 s of an H100."]}}